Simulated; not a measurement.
{"series": "Core levels after adsorption of SiH2(NEt2)2 on Ru(0001)", "what_changes": "how the surface is ended", "about": "These values are gathered from the members' own records, and the series may have further members that aren't given here. A pair of members is compared in the methods that have both. The methods disagree on it if two put it in opposite orders, each by more than any stated margin, and it's otherwise too close to tell if one is within that margin. Signs are counted likewise. A percentage is null where the mean size is within the margin. Agreement between methods doesn't show that they're right.", "quantities": [{"quantity": "Si 2p3/2 binding energy from the Fermi level, in eV", "methods_and_checks": ["Plane-wave PAW DFT in VASP 6.6.1, as the difference of total energies with and without a core hole, corrected on a surface for the hole's periodic images. Each functional takes the same structure, which r²SCAN+rVV10 in our DFT code relaxed, mostly from a learned potential's proposal. Each element's binding energies are tied to one measured line, so the functionals' agreement on their size shows little, and it's their changes between members that test them. The runs have a frozen core, and on our test molecules r²SCAN's 2p shifts of Al, Si, P and S were on average 6 to 7% larger than all-electron PySCF's, by up to 0.6 eV, and some metals' were off by as large a share or more. A small shift whose initial- and final-state parts nearly cancel can be off by a larger one. A member with unlike atoms of an element gives the sort that its note names. Unless the quantity names an element, that atom can be of another element from one member to the next, as the one that binds comes first. Outside metals each face has its own zero, its vacuum level, so a change of binding energy between faces includes that of their potentials, and spectra wouldn't show it as it stands. Members can differ in their site and coverage, and their own records have the known errors."], "members": [{"member": "bare Ru(0001)", "note": "2p3/2 of Si in SiH2(NEt2)2, bonded to 2 H and 2 N; its own record has a doubt; its sort is unchecked against measurements", "r²SCAN": 101.14, "RPBE": 101.11, "PBEsol": 100.97}, {"member": "Ru(0001), with a full layer of H in fcc hollows", "note": "2p3/2 of Si in SiH2(NEt2)2, bonded to 2 H and 2 N, and to 3 Ru of the surface; its sort is unchecked against measurements", "r²SCAN": 100.62, "RPBE": 100.61, "PBEsol": 100.61}, {"member": "Ru(0001), with a quarter layer of O in hcp hollows (2×2)", "note": "2p3/2 of Si in SiH2(NEt2)2, bonded to 2 H and 2 N, and to 2 Ru of the surface; its own record has a doubt; its sort is unchecked against measurements", "r²SCAN": 100.6, "RPBE": 100.6, "PBEsol": 100.58}], "agreement": {"margin": 0.1, "all methods": {"on_each_member's_sign": {"agree": 3, "disagree": 0}, "on_each_pair's_order": {"agree": 2, "disagree": 0, "too_close_to_tell": 1}}, "RPBE against r²SCAN": {"on_each_member's_sign": {"agree": 3, "disagree": 0}, "on_each_pair's_order": {"agree": 2, "disagree": 0, "too_close_to_tell": 1}, "mean_difference": -0.0133, "mean_absolute_difference_as_percent_of_the_mean_size": 0.0, "mean_absolute_difference_in_changes_between_members_as_percent_of_their_mean_size": 5.6}, "PBEsol against r²SCAN": {"on_each_member's_sign": {"agree": 3, "disagree": 0}, "on_each_pair's_order": {"agree": 2, "disagree": 0, "too_close_to_tell": 1}, "mean_difference": -0.0667, "mean_absolute_difference_as_percent_of_the_mean_size": 0.1, "mean_absolute_difference_in_changes_between_members_as_percent_of_their_mean_size": 29.6}}}, {"quantity": "shift from free SiH2(NEt2)2's Si bonded to 2 H and 2 N, in eV", "methods_and_checks": ["Plane-wave PAW DFT in VASP 6.6.1, as the difference of total energies with and without a core hole, corrected on a surface for the hole's periodic images. Each functional takes the same structure, which r²SCAN+rVV10 in our DFT code relaxed, mostly from a learned potential's proposal. Each element's binding energies are tied to one measured line, so the functionals' agreement on their size shows little, and it's their changes between members that test them. The runs have a frozen core, and on our test molecules r²SCAN's 2p shifts of Al, Si, P and S were on average 6 to 7% larger than all-electron PySCF's, by up to 0.6 eV, and some metals' were off by as large a share or more. A small shift whose initial- and final-state parts nearly cancel can be off by a larger one. A member with unlike atoms of an element gives the sort that its note names. Unless the quantity names an element, that atom can be of another element from one member to the next, as the one that binds comes first. Outside metals each face has its own zero, its vacuum level, so a change of binding energy between faces includes that of their potentials, and spectra wouldn't show it as it stands. Members can differ in their site and coverage, and their own records have the known errors."], "members": [{"member": "bare Ru(0001)", "note": "2p3/2 of Si in SiH2(NEt2)2, bonded to 2 H and 2 N; counted from free SiH2(NEt2)2's Si bonded to 2 H and 2 N; its own record has a doubt; its sort is unchecked against measurements", "r²SCAN": 0.07, "RPBE": -0.05, "PBEsol": 0.08}, {"member": "Ru(0001), with a full layer of H in fcc hollows", "note": "2p3/2 of Si in SiH2(NEt2)2, bonded to 2 H and 2 N, and to 3 Ru of the surface; counted from free SiH2(NEt2)2's Si bonded to 2 H and 2 N; its sort is unchecked against measurements", "r²SCAN": -0.49, "RPBE": -0.57, "PBEsol": -0.43}, {"member": "Ru(0001), with a quarter layer of O in hcp hollows (2×2)", "note": "2p3/2 of Si in SiH2(NEt2)2, bonded to 2 H and 2 N, and to 2 Ru of the surface; counted from free SiH2(NEt2)2's Si bonded to 2 H and 2 N; its own record has a doubt; its sort is unchecked against measurements", "r²SCAN": -0.31, "RPBE": -0.4, "PBEsol": -0.18}], "agreement": {"margin": 0.1, "all methods": {"on_each_member's_sign": {"agree": 2, "disagree": 0, "too_close_to_tell": 1}, "on_each_pair's_order": {"agree": 3, "disagree": 0}}, "RPBE against r²SCAN": {"on_each_member's_sign": {"agree": 2, "disagree": 0, "too_close_to_tell": 1}, "on_each_pair's_order": {"agree": 3, "disagree": 0}, "mean_difference": -0.0967, "mean_absolute_difference_as_percent_of_the_mean_size": 33.3, "mean_absolute_difference_in_changes_between_members_as_percent_of_their_mean_size": 7.1}, "PBEsol against r²SCAN": {"on_each_member's_sign": {"agree": 2, "disagree": 0, "too_close_to_tell": 1}, "on_each_pair's_order": {"agree": 3, "disagree": 0}, "mean_difference": 0.0667, "mean_absolute_difference_as_percent_of_the_mean_size": 23.0, "mean_absolute_difference_in_changes_between_members_as_percent_of_their_mean_size": 21.4}}}, {"quantity": "N 1s binding energy from the Fermi level, in eV", "methods_and_checks": ["Plane-wave PAW DFT in VASP 6.6.1, as the difference of total energies with and without a core hole, corrected on a surface for the hole's periodic images. Each functional takes the same structure, which r²SCAN+rVV10 in our DFT code relaxed, mostly from a learned potential's proposal. Each element's binding energies are tied to one measured line, so the functionals' agreement on their size shows little, and it's their changes between members that test them. The runs have a frozen core, and on our test molecules r²SCAN's 2p shifts of Al, Si, P and S were on average 6 to 7% larger than all-electron PySCF's, by up to 0.6 eV, and some metals' were off by as large a share or more. A small shift whose initial- and final-state parts nearly cancel can be off by a larger one. A member with unlike atoms of an element gives the sort that its note names. Unless the quantity names an element, that atom can be of another element from one member to the next, as the one that binds comes first. Outside metals each face has its own zero, its vacuum level, so a change of binding energy between faces includes that of their potentials, and spectra wouldn't show it as it stands. Members can differ in their site and coverage, and their own records have the known errors."], "members": [{"member": "bare Ru(0001)", "note": "1s of N in SiH2(NEt2)2, bonded to 2 C and Si; its sort is unchecked against measurements", "r²SCAN": 398.34, "RPBE": 398.35, "PBEsol": 398.38}, {"member": "Ru(0001), with a full layer of H in fcc hollows", "note": "1s of N in SiH2(NEt2)2, bonded to 2 C and Si; the mean of 1 at 398.02 and 1 at 398.09 in r²SCAN; its sort is unchecked against measurements", "r²SCAN": 398.06, "RPBE": 398.1, "PBEsol": 398.24}, {"member": "Ru(0001), with a quarter layer of O in hcp hollows (2×2)", "note": "1s of N in SiH2(NEt2)2, bonded to 2 C and Si, and to Ru of the surface; its own record has a doubt; its sort is unchecked against measurements", "r²SCAN": 398.52, "RPBE": 398.58, "PBEsol": 398.71}], "agreement": {"margin": 0.1, "all methods": {"on_each_member's_sign": {"agree": 3, "disagree": 0}, "on_each_pair's_order": {"agree": 3, "disagree": 0}}, "RPBE against r²SCAN": {"on_each_member's_sign": {"agree": 3, "disagree": 0}, "on_each_pair's_order": {"agree": 3, "disagree": 0}, "mean_difference": 0.0367, "mean_absolute_difference_as_percent_of_the_mean_size": 0.0, "mean_absolute_difference_in_changes_between_members_as_percent_of_their_mean_size": 10.9}, "PBEsol against r²SCAN": {"on_each_member's_sign": {"agree": 3, "disagree": 0}, "on_each_pair's_order": {"agree": 3, "disagree": 0}, "mean_difference": 0.137, "mean_absolute_difference_as_percent_of_the_mean_size": 0.0, "mean_absolute_difference_in_changes_between_members_as_percent_of_their_mean_size": 32.6}}}, {"quantity": "shift from free SiH2(NEt2)2's N bonded to 2 C and Si, in eV", "methods_and_checks": ["Plane-wave PAW DFT in VASP 6.6.1, as the difference of total energies with and without a core hole, corrected on a surface for the hole's periodic images. Each functional takes the same structure, which r²SCAN+rVV10 in our DFT code relaxed, mostly from a learned potential's proposal. Each element's binding energies are tied to one measured line, so the functionals' agreement on their size shows little, and it's their changes between members that test them. The runs have a frozen core, and on our test molecules r²SCAN's 2p shifts of Al, Si, P and S were on average 6 to 7% larger than all-electron PySCF's, by up to 0.6 eV, and some metals' were off by as large a share or more. A small shift whose initial- and final-state parts nearly cancel can be off by a larger one. A member with unlike atoms of an element gives the sort that its note names. Unless the quantity names an element, that atom can be of another element from one member to the next, as the one that binds comes first. Outside metals each face has its own zero, its vacuum level, so a change of binding energy between faces includes that of their potentials, and spectra wouldn't show it as it stands. Members can differ in their site and coverage, and their own records have the known errors."], "members": [{"member": "bare Ru(0001)", "note": "1s of N in SiH2(NEt2)2, bonded to 2 C and Si; counted from free SiH2(NEt2)2's N bonded to 2 C and Si; its sort is unchecked against measurements", "r²SCAN": -0.15, "RPBE": -0.27, "PBEsol": -0.15}, {"member": "Ru(0001), with a full layer of H in fcc hollows", "note": "1s of N in SiH2(NEt2)2, bonded to 2 C and Si; the mean of 1 at -0.50 and 1 at -0.45 in r²SCAN; counted from free SiH2(NEt2)2's N bonded to 2 C and Si; its sort is unchecked against measurements", "r²SCAN": -0.48, "RPBE": -0.55, "PBEsol": -0.43}, {"member": "Ru(0001), with a quarter layer of O in hcp hollows (2×2)", "note": "1s of N in SiH2(NEt2)2, bonded to 2 C and Si, and to Ru of the surface; counted from free SiH2(NEt2)2's N bonded to 2 C and Si; its own record has a doubt; its sort is unchecked against measurements", "r²SCAN": 0.18, "RPBE": 0.1, "PBEsol": 0.3}], "agreement": {"margin": 0.1, "all methods": {"on_each_member's_sign": {"agree": 2, "disagree": 0, "too_close_to_tell": 1}, "on_each_pair's_order": {"agree": 3, "disagree": 0}}, "RPBE against r²SCAN": {"on_each_member's_sign": {"agree": 2, "disagree": 0, "too_close_to_tell": 1}, "on_each_pair's_order": {"agree": 3, "disagree": 0}, "mean_difference": -0.09, "mean_absolute_difference_as_percent_of_the_mean_size": 33.3, "mean_absolute_difference_in_changes_between_members_as_percent_of_their_mean_size": 7.6}, "PBEsol against r²SCAN": {"on_each_member's_sign": {"agree": 3, "disagree": 0}, "on_each_pair's_order": {"agree": 3, "disagree": 0}, "mean_difference": 0.0567, "mean_absolute_difference_as_percent_of_the_mean_size": 21.0, "mean_absolute_difference_in_changes_between_members_as_percent_of_their_mean_size": 18.2}}}, {"quantity": "C 1s binding energy from the Fermi level, in eV", "methods_and_checks": ["Plane-wave PAW DFT in VASP 6.6.1, as the difference of total energies with and without a core hole, corrected on a surface for the hole's periodic images. Each functional takes the same structure, which r²SCAN+rVV10 in our DFT code relaxed, mostly from a learned potential's proposal. Each element's binding energies are tied to one measured line, so the functionals' agreement on their size shows little, and it's their changes between members that test them. The runs have a frozen core, and on our test molecules r²SCAN's 2p shifts of Al, Si, P and S were on average 6 to 7% larger than all-electron PySCF's, by up to 0.6 eV, and some metals' were off by as large a share or more. A small shift whose initial- and final-state parts nearly cancel can be off by a larger one. A member with unlike atoms of an element gives the sort that its note names. Unless the quantity names an element, that atom can be of another element from one member to the next, as the one that binds comes first. Outside metals each face has its own zero, its vacuum level, so a change of binding energy between faces includes that of their potentials, and spectra wouldn't show it as it stands. Members can differ in their site and coverage, and their own records have the known errors."], "members": [{"member": "bare Ru(0001)", "note": "1s of C in SiH2(NEt2)2, bonded to 2 H, N and C; its sort is unchecked against measurements", "r²SCAN": 285.15, "RPBE": 285.13, "PBEsol": 285.06}, {"member": "Ru(0001), with a full layer of H in fcc hollows", "note": "1s of C in SiH2(NEt2)2, bonded to 2 H, N and C; its sort is unchecked against measurements", "r²SCAN": 285.46, "RPBE": 285.47, "PBEsol": 285.48}, {"member": "Ru(0001), with a quarter layer of O in hcp hollows (2×2)", "note": "1s of C in SiH2(NEt2)2, bonded to 2 H, N and C; the mean of 2 at 285.46 and 2 at 285.80 in r²SCAN; its own record has a doubt; its sort is unchecked against measurements", "r²SCAN": 285.63, "RPBE": 285.65, "PBEsol": 285.61}], "agreement": {"margin": 0.1, "all methods": {"on_each_member's_sign": {"agree": 3, "disagree": 0}, "on_each_pair's_order": {"agree": 3, "disagree": 0}}, "RPBE against r²SCAN": {"on_each_member's_sign": {"agree": 3, "disagree": 0}, "on_each_pair's_order": {"agree": 3, "disagree": 0}, "mean_difference": 0.00333, "mean_absolute_difference_as_percent_of_the_mean_size": 0.0, "mean_absolute_difference_in_changes_between_members_as_percent_of_their_mean_size": 8.3}, "PBEsol against r²SCAN": {"on_each_member's_sign": {"agree": 3, "disagree": 0}, "on_each_pair's_order": {"agree": 3, "disagree": 0}, "mean_difference": -0.03, "mean_absolute_difference_as_percent_of_the_mean_size": 0.0, "mean_absolute_difference_in_changes_between_members_as_percent_of_their_mean_size": 22.9}}}, {"quantity": "shift from free SiH2(NEt2)2's C bonded to 2 H, N and C, in eV", "methods_and_checks": ["Plane-wave PAW DFT in VASP 6.6.1, as the difference of total energies with and without a core hole, corrected on a surface for the hole's periodic images. Each functional takes the same structure, which r²SCAN+rVV10 in our DFT code relaxed, mostly from a learned potential's proposal. Each element's binding energies are tied to one measured line, so the functionals' agreement on their size shows little, and it's their changes between members that test them. The runs have a frozen core, and on our test molecules r²SCAN's 2p shifts of Al, Si, P and S were on average 6 to 7% larger than all-electron PySCF's, by up to 0.6 eV, and some metals' were off by as large a share or more. A small shift whose initial- and final-state parts nearly cancel can be off by a larger one. A member with unlike atoms of an element gives the sort that its note names. Unless the quantity names an element, that atom can be of another element from one member to the next, as the one that binds comes first. Outside metals each face has its own zero, its vacuum level, so a change of binding energy between faces includes that of their potentials, and spectra wouldn't show it as it stands. Members can differ in their site and coverage, and their own records have the known errors."], "members": [{"member": "bare Ru(0001)", "note": "1s of C in SiH2(NEt2)2, bonded to 2 H, N and C; counted from free SiH2(NEt2)2's C bonded to 2 H, N and C; its sort is unchecked against measurements", "r²SCAN": -0.96, "RPBE": -1.09, "PBEsol": -0.95}, {"member": "Ru(0001), with a full layer of H in fcc hollows", "note": "1s of C in SiH2(NEt2)2, bonded to 2 H, N and C; counted from free SiH2(NEt2)2's C bonded to 2 H, N and C; its sort is unchecked against measurements", "r²SCAN": -0.7, "RPBE": -0.77, "PBEsol": -0.67}, {"member": "Ru(0001), with a quarter layer of O in hcp hollows (2×2)", "note": "1s of C in SiH2(NEt2)2, bonded to 2 H, N and C; the mean of 2 at -0.49 and 2 at -0.14 in r²SCAN; counted from free SiH2(NEt2)2's C bonded to 2 H, N and C; its own record has a doubt; its sort is unchecked against measurements", "r²SCAN": -0.32, "RPBE": -0.41, "PBEsol": -0.27}], "agreement": {"margin": 0.1, "all methods": {"on_each_member's_sign": {"agree": 3, "disagree": 0}, "on_each_pair's_order": {"agree": 3, "disagree": 0}}, "RPBE against r²SCAN": {"on_each_member's_sign": {"agree": 3, "disagree": 0}, "on_each_pair's_order": {"agree": 3, "disagree": 0}, "mean_difference": -0.0967, "mean_absolute_difference_as_percent_of_the_mean_size": 14.6, "mean_absolute_difference_in_changes_between_members_as_percent_of_their_mean_size": 9.4}, "PBEsol against r²SCAN": {"on_each_member's_sign": {"agree": 3, "disagree": 0}, "on_each_pair's_order": {"agree": 3, "disagree": 0}, "mean_difference": 0.03, "mean_absolute_difference_as_percent_of_the_mean_size": 4.5, "mean_absolute_difference_in_changes_between_members_as_percent_of_their_mean_size": 6.2}}}, {"quantity": "shift from free SiH2(NEt2)2's C bonded to 3 H and C, in eV", "methods_and_checks": ["Plane-wave PAW DFT in VASP 6.6.1, as the difference of total energies with and without a core hole, corrected on a surface for the hole's periodic images. Each functional takes the same structure, which r²SCAN+rVV10 in our DFT code relaxed, mostly from a learned potential's proposal. Each element's binding energies are tied to one measured line, so the functionals' agreement on their size shows little, and it's their changes between members that test them. The runs have a frozen core, and on our test molecules r²SCAN's 2p shifts of Al, Si, P and S were on average 6 to 7% larger than all-electron PySCF's, by up to 0.6 eV, and some metals' were off by as large a share or more. A small shift whose initial- and final-state parts nearly cancel can be off by a larger one. A member with unlike atoms of an element gives the sort that its note names. Unless the quantity names an element, that atom can be of another element from one member to the next, as the one that binds comes first. Outside metals each face has its own zero, its vacuum level, so a change of binding energy between faces includes that of their potentials, and spectra wouldn't show it as it stands. Members can differ in their site and coverage, and their own records have the known errors."], "members": [{"member": "bare Ru(0001)", "note": "1s of C in SiH2(NEt2)2, bonded to 3 H and C; counted from free SiH2(NEt2)2's C bonded to 3 H and C; its sort is unchecked against measurements", "r²SCAN": -0.97, "RPBE": -1.1, "PBEsol": -0.98}, {"member": "Ru(0001), with a full layer of H in fcc hollows", "note": "1s of C in SiH2(NEt2)2, bonded to 3 H and C; counted from free SiH2(NEt2)2's C bonded to 3 H and C; its sort is unchecked against measurements", "r²SCAN": -0.56, "RPBE": -0.63, "PBEsol": -0.55}, {"member": "Ru(0001), with a quarter layer of O in hcp hollows (2×2)", "note": "1s of C in SiH2(NEt2)2, bonded to 3 H and C; the mean of 2 at -0.54 and 2 at 0.04 in r²SCAN; counted from free SiH2(NEt2)2's C bonded to 3 H and C; its own record has a doubt; its sort is unchecked against measurements", "r²SCAN": -0.25, "RPBE": -0.34, "PBEsol": -0.22}], "agreement": {"margin": 0.1, "all methods": {"on_each_member's_sign": {"agree": 3, "disagree": 0}, "on_each_pair's_order": {"agree": 3, "disagree": 0}}, "RPBE against r²SCAN": {"on_each_member's_sign": {"agree": 3, "disagree": 0}, "on_each_pair's_order": {"agree": 3, "disagree": 0}, "mean_difference": -0.0967, "mean_absolute_difference_as_percent_of_the_mean_size": 16.3, "mean_absolute_difference_in_changes_between_members_as_percent_of_their_mean_size": 8.3}, "PBEsol against r²SCAN": {"on_each_member's_sign": {"agree": 3, "disagree": 0}, "on_each_pair's_order": {"agree": 3, "disagree": 0}, "mean_difference": 0.01, "mean_absolute_difference_as_percent_of_the_mean_size": 2.8, "mean_absolute_difference_in_changes_between_members_as_percent_of_their_mean_size": 5.6}}}, {"quantity": "shift from the substrate's own line, of a surface atom that the species has changed, in eV", "methods_and_checks": ["Plane-wave PAW DFT in VASP 6.6.1, as the difference of total energies with and without a core hole, corrected on a surface for the hole's periodic images. Each functional takes the same structure, which r²SCAN+rVV10 in our DFT code relaxed, mostly from a learned potential's proposal. Each element's binding energies are tied to one measured line, so the functionals' agreement on their size shows little, and it's their changes between members that test them. The runs have a frozen core, and on our test molecules r²SCAN's 2p shifts of Al, Si, P and S were on average 6 to 7% larger than all-electron PySCF's, by up to 0.6 eV, and some metals' were off by as large a share or more. A small shift whose initial- and final-state parts nearly cancel can be off by a larger one. A member with unlike atoms of an element gives the sort that its note names. Unless the quantity names an element, that atom can be of another element from one member to the next, as the one that binds comes first. Outside metals each face has its own zero, its vacuum level, so a change of binding energy between faces includes that of their potentials, and spectra wouldn't show it as it stands. Members can differ in their site and coverage, and their own records have the known errors."], "members": [{"member": "bare Ru(0001)", "note": "3d5/2 of surface Ru bonded to H and 9 Ru; its sort is unchecked against measurements", "r²SCAN": -0.33, "RPBE": -0.34, "PBEsol": -0.3}, {"member": "Ru(0001), with a full layer of H in fcc hollows", "note": "3d5/2 of surface Ru bonded to 4 H and 9 Ru, and to Si of the species; its sort is unchecked against measurements", "r²SCAN": -0.02, "RPBE": -0.03, "PBEsol": -0.07}, {"member": "Ru(0001), with a quarter layer of O in hcp hollows (2×2)", "note": "3d5/2 of surface Ru bonded to H and 9 Ru, and to Si of the species; its own record has a doubt; its sort is unchecked against measurements", "r²SCAN": -0.2, "RPBE": -0.19, "PBEsol": -0.22}], "agreement": {"margin": 0.1, "all methods": {"on_each_member's_sign": {"agree": 2, "disagree": 0, "too_close_to_tell": 1}, "on_each_pair's_order": {"agree": 2, "disagree": 0, "too_close_to_tell": 1}}, "RPBE against r²SCAN": {"on_each_member's_sign": {"agree": 2, "disagree": 0, "too_close_to_tell": 1}, "on_each_pair's_order": {"agree": 3, "disagree": 0}, "mean_difference": -0.00333, "mean_absolute_difference_as_percent_of_the_mean_size": 5.5, "mean_absolute_difference_in_changes_between_members_as_percent_of_their_mean_size": 6.5}, "PBEsol against r²SCAN": {"on_each_member's_sign": {"agree": 2, "disagree": 0, "too_close_to_tell": 1}, "on_each_pair's_order": {"agree": 2, "disagree": 0, "too_close_to_tell": 1}, "mean_difference": -0.0133, "mean_absolute_difference_as_percent_of_the_mean_size": 18.2, "mean_absolute_difference_in_changes_between_members_as_percent_of_their_mean_size": 25.8}}}]}